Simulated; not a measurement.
{"formula": "Cu2CdGeSe2S2", "space_group": "C2", "property": "point defect", "of": {"defect": "Sb on Ge's site"}, "method": {"name": "HSE06 supercell at one k-point, with the atoms held where r²SCAN left them after a search in PBEsol, and corrected for its size", "program": "VASP 6.6.1, with our DFT code for the band gap and the permittivities, our DFT code for the step to the valence-band top, and pydefect 0.10.1 for the correction", "known_error": "Twenty donors' levels were 0.13 eV from measured ones on average, but the eight deeper than 0.1 eV were 0.3 off and the worst 1.2. Any check of this hybrid's levels against measurement, here or in the notes, used r²SCAN's step from the supercell's highest filled level to the valence-band top. None was repeated with the hybrid's own step, which is used here. That step is calculated in our DFT code, and is taken to be the same in VASP."}, "notes": ["Only the nearest neighbours are listed, so longer bonds may be left out.", "The remaining notes are on the crystal's structure and ground state.", "r²SCAN puts Cu's and Ag's filled d levels too high, so such a compound's gap is typically 0.6 to 1.1 eV too narrow, and can close."], "caution": "Some of these results are doubtful; see the notes after them.", "structure": {"cell": {"a": 12.092, "b": 5.626, "c": 5.64, "beta": 117.02}, "sites": [["Cu", "4c", 0.2505, 0, 0.2798], ["Cd", "2a", 0, 0.4955, 0], ["Ge", "2b", 0, 0.015, 0.5], ["Se", "4c", 0.1381, 0.7775, 0.8663], ["S", "4c", 0.1313, 0.2344, 0.4021]], "relaxed_in": "r²SCAN", "starting_structure": "a calculated one from the Open Quantum Materials Database"}, "values": {"host_band_gap_eV": 1.2, "stable_charges": [1, 0, -1], "transition_levels": [{"charges": "+1/0", "above_valence_band_eV": 0.81, "below_conduction_band_eV": 0.39}, {"charges": "0/-1", "above_valence_band_eV": 1.1, "below_conduction_band_eV": 0.1}]}, "ground_state": {"method": "r²SCAN", "program": "our DFT code", "energy_above_hull_meV_per_atom": 12, "magnetic_order": "none"}, "notes_on_the_results": {"notes": ["Charges from +1 to −1 were calculated, in a supercell of 48 atoms whose images lie 10.4 Å apart. There, at one mean-value k-point, away from Γ, VASP relaxed eleven defect structures with PBEsol, and then, with r²SCAN, the best at each charge that the defect held. A relaxation stops, often at its first step in the second functional, once it is predicted to gain under 4 meV more in the first or 8 meV in the second, and that gain is counted. One that runs out of steps may have up to 50 meV left. The size correction (after Kumagai and Oba) uses a static permittivity of 11.2 to 11.5 by axis, from our DFT code's perturbation theory with r²SCAN. That functional gives this crystal a direct gap of only 0.44 eV, so the permittivity is a rough one, from a coarse k-mesh that avoids the points of high symmetry.", "VASP then ran HSE06 on three of the defect's structures and on the perfect cell, with the atoms held. Those are the states that were stable in r²SCAN or might become so, and the hybrid hasn't tested any other charge. The valence-band top is the perfect cell's highest level, moved by HSE06's own step from its k-point to the true top, and the gap of 1.2 eV is HSE06's by our DFT code. The step from the perfect cell's highest filled level to the valence-band top is 0.22 eV, by two HSE06 runs in our DFT code on r²SCAN's structures: the perfect supercell at its one k-point, and the crystal's own cell on a k-mesh. Having only one k-point shifts that level, usually downwards through the exact exchange, and counting the step from it cancels that error.", "As the Fermi level rises through the gap, the defect's charge goes from +1 to 0, then −1. (+1/0) lies 0.81 eV above the valence-band top and 0.39 eV below the conduction-band bottom. (0/−1) lies 1.10 eV above the valence-band top and 0.10 eV below the conduction-band bottom.", "Counting from the valence-band top, the study from r²SCAN's energies, in the same gap, has (+1/0) at 0.79 eV; (0/−1) at 1.16 eV.", "At a charge of +1, it has 2 S at 2.45 Å and 2 Se at 2.57 Å, where Ge had 2 S at 2.27 Å and 2 Se at 2.39 Å. At a charge of 0, with one unpaired electron and 74% of the atoms' spin on two S, two Se and one Sb, it has 2 S at 2.56 Å and 2 Se at 2.65 Å, where Ge had 2 S at 2.27 Å and 2 Se at 2.39 Å. At a charge of −1, it has 2 S at 2.63 Å and 2 Se at 2.68 Å, where Ge had 2 S at 2.27 Å and 2 Se at 2.39 Å, and lies 0.4 Å off the site.", "Not every starting structure settled in the search for a distortion that traps an electron at a charge of +1, so a lower state at a charge of 0 may have been missed.", "The level (0/−1) lies so near the conduction-band bottom that the charge −1 may not be stable."]}, "run_times": {"this_property": ["Our DFT code, r²SCAN single point (8 atoms, 60 k-points): 11 s on 4 vCPUs (Intel Xeon 6975P-C).", "Our DFT code, HSE06 single point with band energies (8 atoms, 5×5×5 k-mesh, bands at 2 k-points): 2.0 min on 16 vCPUs (AMD EPYC).", "Our DFT code, r²SCAN single point with band energies (8 atoms, 5×5×5 k-mesh, bands at 4 k-points): 14 s on 4 vCPUs (AMD EPYC).", "Our DFT code, r²SCAN DFPT permittivity and Born charges with their ground state (8 atoms, 48 k-points): 1.8 min on 16 vCPUs (AMD EPYC).", "Our DFT code, r²SCAN DFPT Γ-point phonons with their ground state (8 atoms, 48 k-points): 12 min on 16 vCPUs (AMD EPYC).", "pydefect, finite-size charge corrections, 13 runs: 2 to 3 s each on 4 vCPUs, summing to 34 s.", "Our DFT code, HSE06 single point of the perfect supercell for the step to the valence-band top (48 atoms, 1 k-point): 12 s on 16 vCPUs (Intel Xeon).", "Our DFT code, HSE06 single point with band edges for the step to the valence-band top (8 atoms, 125 k-points): 17 s on 16 vCPUs (Intel Xeon).", "Its runs, timed or not, include those on the perfect crystal, and the semilocal search for the defect's structures."]}}